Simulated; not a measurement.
{"reaction": "[MoOCl₂(H₂O)₃] + Cl⁻ + H⁺ ⇌ [MoCl₃(OH)(H₂O)₂] + H₂O", "what": "Exchange of hydroxide, oxide or water for Cl⁻, and a proton, to give Mo(IV) with 3 × chloride, at a net charge of 0", "ligand": {"name": "chloride", "as_a_neutral_molecule": "HCl", "SMILES_without_its_movable_protons,_and_with_its_donors_numbered": "[Cl-:1]"}, "about": "An equilibrium in water at 25 °C and infinite dilution, of the sort that decides what wet etches, cleans and polishes dissolve and keep in solution. A complex here has one central atom, and is given in its lowest form found, with whatever number of bound waters that has. Ions and ligands are crossed to fill series, so many of these species would really precipitate, polymerise or react further, or form too slowly to be seen, and none of that is considered.", "series": ["Exchange of hydroxide, oxide or water for Cl⁻, and a proton, to give M(IV) with 3 × chloride, at a net charge of 0", "Exchange of hydroxide, oxide or water for L, with a charge of −1, and a proton, to give Mo(IV) with 3 × L, at a net charge of 0", "Exchange of hydroxide, oxide or water for Cl⁻, and a proton, to give Mo(IV) with n × chloride, at a net charge of 0", "Exchange of hydroxide, oxide or water for Cl⁻, and a proton, to give Mo(IV) with 3 × chloride, at a net charge of q"], "method": {"solvent": "There are two models of the water, both inside a continuum. The fuller one gives each solute 12 explicit outer waters, beyond any that are bound to its centre. The other has no outer waters. The continuum has no hydrogen bonds, and hydrates small or highly charged ions too weakly, so without outer waters a reaction that neutralises charge is often too favourable by many powers of ten.", "structures": "The learned potential OrbMol-v2, with a cheap continuum and corrections from DFT, searched the number of bound waters, the donors, the protons' places, the shape and the conformation. The lowest forms were then relaxed in B3LYP-D4 by PySCF, in C-PCM water with SMD's radii, with def2-SVP on H to F, def2-TZVP on heavier atoms (less the main groups' f functions), and diffuse functions on N, chalcogens and halogens. They were ranked by their free energy in ωB97M-V, the main method, less 8 kJ/mol for each bound water, which is our estimate of its gain from outer waters. The lowest was given outer waters, as were any close second and any likely form with one or two more bound waters, which may last only among outer ones. The lowest of those was then taken, by that method and the potential's vibrations, or by DFT's own where those were in doubt. It's used in every method. The model with no outer waters uses the form from which that cluster was begun, which needn't be its own lowest. Except under its clusters, a species is described below as it is with no outer waters.", "outer_waters": "The learned potential searched about 250 arrangements of the outer waters on that form, and B3LYP-D4 relaxed the whole of the likeliest cluster in which the solute keeps its protons and ligands. Its vibrations are from one-sided differences of DFT's forces, less the potential's estimate of their anharmonic error. A solute X has the chemical potential of X(H₂O)₁₂, less that of (H₂O)₁₂ at a twelfth of the liquid's concentration. One minimum so stands for the liquid's many arrangements. Bound waters may come off as it relaxes, which leaves more than 12 outer ones, and those further ones are subtracted at water's own chemical potential. The solute's conformation isn't searched again among the waters, so it may keep an inner hydrogen bond that they would really open. A free ligand, or an ion with only water's ligands, usually has the mean of two or three independent searches. Any CCSD(T) value with outer waters is ωB97M-V's, plus what CCSD(T) changes in the reaction without them, in which each proton is for this counted as H₃O⁺ less H₂O. There is none if a species has another form among the waters.", "free_energies": "All methods share the terms for nuclear motion: a rigid rotor with B3LYP-D4's unscaled harmonic vibrations, from differences of its forces, with Grimme's free-rotor entropy for modes under about 100 cm⁻¹. Small imaginary wavenumbers, which waters' nearly free turns often give, count as real. The terms include the spin's multiplicity and the symmetry number, which for a complex and its clusters is that of its donors on the nearest ideal polyhedron, halved if it's chiral and its ligand isn't. A linear complex has the whole molecule's, if that is larger. Other forms, conformers and orbital degeneracy aren't counted. Solutes are at 1 mol/L, and water is the pure liquid.", "stand_ins": "So it searched again, with a closed-shell element standing in for the centre, for the outer waters of [MoOCl₂(H₂O)₃], and for the outer waters of [MoCl₃(OH)(H₂O)₂]. DFT relaxed both results with the real element, and the second was taken if it was clearly lower or a new form.", "energies": "Final energies are single points by PySCF, in the def2-TZVPD basis with density fitting, in SMD's continuum of water at 25 °C, with SMD18's radii for Br and I and at least 2 Å for each metal. Elements past Kr have def2's scalar-relativistic core potentials, and there is no other relativity, no spin–orbit coupling and no counterpoise correction. The second continuum is C-PCM, with 1.2 times the van der Waals radii (1.32 Å for H, and at least 2.4 Å for metals) and no surface tensions. The values in a vacuum are on the same structures. There most ions with two or more negative charges don't bind their last electrons, which only the basis holds in. Open shells are unrestricted. Several fillings of the centre's open shell were tried where its levels lie close.", "water": "With outer waters, a water molecule's chemical potential is the step from (H₂O)₁₂ to (H₂O)₁₃, by the means of about 16 searches of each. Without them, it's that of one molecule in the continuum, at 55.34 mol/L.", "protons": "With outer waters, the proton's chemical potential is calculated, as the step from (H₂O)₁₂ to H⁺(H₂O)₁₂. Without them it isn't calculated: its hydration free energy is −1112.5 kJ/mol, which Tissandier and colleagues derived from measurements (as given by Kelly, Cramer and Truhlar, J. Phys. Chem. B 111, 408).", "properties": "Charges, spins and Wiberg's bond orders are of ωB97M-V's orbitals in SMD, in intrinsic atomic orbitals that are built on the free atoms' Hartree–Fock orbitals. The frontier levels are that calculation's too, where the lowest empty one is often a diffuse state, and the dipole is about the centre of mass.", "tests": "Of 464 species that were searched again with twice the starts, 13 came out over 14 kJ/mol lower with outer waters, which is 2.5 powers of ten in a constant, and 13 as much higher. The largest fall was 25 kJ/mol. Of 925 searches of outer waters on ions that had several, 1 ended over 25 kJ/mol above their middle one, or the lower of two. Such a stray is left out, but wouldn't be noticed in a complex with a ligand, which nearly always has only one. In 189 reactions with no outer waters, ωB97M-V/def2-QZVPPD was 2.9 kJ/mol from the main method on average (4.2% of their free energies' mean size). In 189 reactions with no outer waters, ωB97M-V by Psi4 was 0.9 kJ/mol from the main method on average (1.3% of their free energies' mean size).", "runs": "The runs below include those on rival forms, whose warnings needn't apply to the forms that are used."}, "results": [{"model": "with 12 outer waters", "equation": "[MoOCl₂(H₂O)₃] + Cl⁻ + H⁺ ⇌ [MoCl₃(OH)(H₂O)₂] + H₂O", "known_error": "We found too few measured constants of this sort to check it. As a rough guide, this is the check of our binding constants. Against 553 binding constants that were measured, or follow from measured constants, ωB97M-V's values with 12 outer waters were 2.5 powers of ten off on average (50% of their mean size), with a mean error of +1.8.", "scatter": "Independent searches of one solute's outer waters scatter by about 6 kJ/mol, which here is a standard deviation of about 1.5 in the value.", "log₁₀ K of exchange": {"ωB97M-V": -3.2, "PBE0-D3(BJ)": 0.3, "r²SCAN-D4": 2.1}, "agreement": "The 3 methods differ in sign, and span 5.3, or 166% of ωB97M-V's value. They share the structures and the model of the water, whose errors aren't in that spread."}, {"model": "with no outer waters", "equation": "[MoOCl₂(H₂O)₃] + Cl⁻ + H⁺ ⇌ [MoCl₃(OH)(H₂O)₂] + H₂O", "known_error": "We found too few measured constants of this sort to check it. As a rough guide, this is the check of our binding constants. Against 553 binding constants that were measured, or follow from measured constants, ωB97M-V's values with no outer waters were 9.3 powers of ten off on average (185% of their mean size), with a mean error of +9.3.", "log₁₀ K of exchange": {"ωB97M-V": 2.0, "PBE0-D3(BJ)": 9.5, "r²SCAN-D4": 10.7, "LC-ωPBE-D3(BJ)": 8.2}, "agreement": "The 4 methods agree in sign, and span 8.7, or 435% of ωB97M-V's value. They share the structures and the model of the water, whose errors aren't in that spread.", "in_another_continuum": {"ωB97M-V in C-PCM": -2.9}}], "free_energy's_parts_kJ_per_mol": {"ωB97M-V energy in a vacuum": -1403.5, "ωB97M-V SMD solvation": 245.6, "the protons' cited hydration": 1112.5, "B3LYP-D4 nuclear motion, with spin and symmetry": 34.0, "total with no outer waters": -11.4, "ωB97M-V change to the model with outer waters": 29.4, "total with 12 outer waters": 18.0}, "species": [{"species": "[MoOCl₂(H₂O)₃]", "spin": "singlet", "spins_tried": ["triplet", "singlet"], "coordination_number": 6, "shape": "distorted octahedral", "opposite_each_other": ["Cl and Cl", "H₂O and H₂O", "H₂O and O"], "bonds_to_the_centre": [{"donor": "Cl", "B3LYP-D4_lengths_Å": [2.454, 2.455], "ωB97M-V_bond_orders": [0.5, 0.5]}, {"donor": "O", "B3LYP-D4_lengths_Å": [1.676], "ωB97M-V_bond_orders": [2.01]}, {"donor": "H₂O", "B3LYP-D4_lengths_Å": [2.125, 2.128, 2.405], "ωB97M-V_bond_orders": [0.36, 0.35, 0.17]}], "ωB97M-V_charges_e": {"Mo": 1.27, "Cl, on average": -0.62, "O": -0.55, "H₂O, on average": 0.17}, "most_positive_proton": {"on": "O", "ωB97M-V_charge_e": 0.44, "B3LYP-D4_bond_length_Å": 0.973}, "ωB97M-V_levels_eV": {"highest filled": -7.676, "lowest empty": 0.523}, "ωB97M-V_dipole_D": 9.25, "ωB97M-V_SMD_solvation_energy_kJ_per_mol": -136.9, "B3LYP-D4_zero_point_energy_kJ_per_mol": 209.0, "symmetry_number": 2, "searched": {"relaxations by the learned potential": 264, "constitutions ranked by DFT": 21, "forms that DFT began to relax": 14}, "other_forms": [{"form": "[MoCl₂(OH)₂(H₂O)₂]", "spin": "triplet", "shape": "octahedral", "donors": {"Cl": 2, "OH": 2, "H₂O": 2}, "free_energy_above_it_with_no_outer_waters_kJ_per_mol": {"ωB97M-V": 4.7, "PBE0-D3(BJ)": -17.3, "r²SCAN-D4": -32.8, "LC-ωPBE-D3(BJ)": -14.1}}, {"form": "[MoOCl₂(H₂O)₂]", "spin": "singlet", "shape": "trigonal bipyramidal", "donors": {"Cl": 2, "O": 1, "H₂O": 2}, "free_energy_above_it_with_no_outer_waters_kJ_per_mol": {"ωB97M-V": 7.1, "PBE0-D3(BJ)": -0.3, "r²SCAN-D4": 3.9, "LC-ωPBE-D3(BJ)": 4.6}}], "forms_compared_with_outer_waters": {"about": "Each is from its own search, and as DFT left it. Their free energies are by ωB97M-V and the learned potential's vibrations, and are unsure by about 10 kJ/mol. ", "forms": [{"form": "[MoOCl₂(H₂O)₃]", "spin": "singlet", "shape": "octahedral", "donors": {"Cl": 2, "O": 1, "H₂O": 3}, "free_energy_kJ_per_mol": 0}, {"form": "[MoCl₂(OH)₂(H₂O)₂]", "spin": "triplet", "shape": "octahedral", "donors": {"Cl": 2, "OH": 2, "H₂O": 2}, "free_energy_kJ_per_mol": 14}]}, "its_clusters_with_outer_waters": [{"hydrogen_bonds_given_to_the_outer_waters": 6, "hydrogen_bonds_taken_from_them": 6, "ωB97M-V_charge_on_them_e": 0.26, "B3LYP-D4_bonds_to_the_centre_Å": {"Cl": [2.505, 2.513], "O": [1.68], "H₂O": [2.111, 2.118, 2.353]}, "ωB97M-V_chemical_potential_less_that_with_no_outer_waters_kJ_per_mol": -22.6}]}, {"species": "Cl⁻", "spin": "singlet", "ωB97M-V_most_negative_donor's_charge_e": -1.0, "ωB97M-V_levels_eV": {"highest filled": -8.9, "lowest empty": 2.17}, "ωB97M-V_dipole_D": 0.0, "ωB97M-V_SMD_solvation_energy_kJ_per_mol": -269.7, "B3LYP-D4_zero_point_energy_kJ_per_mol": 0.0, "symmetry_number": 1, "its_clusters_with_outer_waters": [{"hydrogen_bonds_given_to_the_outer_waters": 0, "hydrogen_bonds_taken_from_them": 4, "ωB97M-V_charge_on_them_e": -0.25, "ωB97M-V_chemical_potential_less_that_with_no_outer_waters_kJ_per_mol": -32.2}, {"hydrogen_bonds_given_to_the_outer_waters": 0, "hydrogen_bonds_taken_from_them": 4, "ωB97M-V_charge_on_them_e": -0.27, "ωB97M-V_chemical_potential_less_that_with_no_outer_waters_kJ_per_mol": -30.5}, {"hydrogen_bonds_given_to_the_outer_waters": 0, "hydrogen_bonds_taken_from_them": 4, "ωB97M-V_charge_on_them_e": -0.26, "ωB97M-V_chemical_potential_less_that_with_no_outer_waters_kJ_per_mol": -31.9}]}, {"species": "[MoCl₃(OH)(H₂O)₂]", "spin": "triplet", "spins_tried": ["triplet", "singlet"], "ωB97M-V_⟨S²⟩": 2.014, "coordination_number": 6, "shape": "octahedral", "opposite_each_other": ["Cl and Cl", "Cl and H₂O", "H₂O and OH"], "bonds_to_the_centre": [{"donor": "Cl", "B3LYP-D4_lengths_Å": [2.365, 2.368, 2.38], "ωB97M-V_bond_orders": [0.71, 0.7, 0.7]}, {"donor": "OH", "B3LYP-D4_lengths_Å": [1.874], "ωB97M-V_bond_orders": [1.05]}, {"donor": "H₂O", "B3LYP-D4_lengths_Å": [2.206, 2.289], "ωB97M-V_bond_orders": [0.28, 0.24]}], "ωB97M-V_charges_e": {"Mo": 1.41, "Cl, on average": -0.49, "H₂O, on average": 0.17, "OH": -0.28}, "ωB97M-V_spin_on_the_centre": 1.86, "most_positive_proton": {"on": "O", "ωB97M-V_charge_e": 0.443, "B3LYP-D4_bond_length_Å": 0.973}, "ωB97M-V_levels_eV": {"highest filled": -9.069, "lowest empty": -1.25}, "ωB97M-V_dipole_D": 13.94, "ωB97M-V_SMD_solvation_energy_kJ_per_mol": -130.2, "B3LYP-D4_zero_point_energy_kJ_per_mol": 173.3, "symmetry_number": 1, "searched": {"relaxations by the learned potential": 352, "constitutions ranked by DFT": 18, "forms that DFT began to relax": 18}, "other_forms": [{"form": "[MoCl₃(OH)(H₂O)₂]", "spin": "singlet", "shape": "octahedral", "donors": {"Cl": 3, "OH": 1, "H₂O": 2}, "free_energy_above_it_with_no_outer_waters_kJ_per_mol": {"ωB97M-V": 68.4, "PBE0-D3(BJ)": 87.7, "r²SCAN-D4": 98.9, "LC-ωPBE-D3(BJ)": 84.9}}], "B3LYP-D4_harmonic_wavenumbers_cm⁻¹": "22i 76 97 108 120 141 151 161 175 203 220 278 306 329 333 353 407 412 426 632 649 676 809 1579 1586 3686 3714 3735 3788 3809", "B3LYP-D4_atoms_Å": "Mo 0.000 0.000 0.000; Cl 1.273 0.096 -2.008; Cl -0.801 -2.193 -0.398; Cl -0.118 2.349 0.253; O -1.165 -0.090 1.872; O -1.893 0.464 -1.200; O 1.540 -0.376 0.998; H 1.419 -0.472 1.962; H -2.407 1.250 -0.948; H -2.539 -0.253 -1.321; H -1.806 -0.815 1.976; H -1.619 0.720 2.165", "its_clusters_with_outer_waters": [{"hydrogen_bonds_given_to_the_outer_waters": 5, "hydrogen_bonds_taken_from_them": 3, "ωB97M-V_charge_on_them_e": 0.35, "B3LYP-D4_bonds_to_the_centre_Å": {"Cl": [2.359, 2.432, 2.458], "OH": [1.877], "H₂O": [2.138, 2.142]}, "ωB97M-V_chemical_potential_less_that_with_no_outer_waters_kJ_per_mol": -26.7}], "the_first_cluster's_B3LYP-D4_atoms_Å": "Mo 0.000 0.000 0.000; Cl 0.106 0.368 -2.328; Cl -1.390 -1.973 -0.300; Cl 1.317 2.028 0.438; O -0.432 -0.163 2.088; O -1.746 1.239 0.068; O 1.559 -1.019 0.236; H 1.510 -2.013 0.379; H -1.653 2.236 0.141; H -2.536 1.013 0.633; H -1.306 -0.602 2.318; H -0.378 0.701 2.607; O 2.372 1.261 4.323; H 2.664 0.652 3.600; H 1.507 1.608 4.033; O -2.699 -1.430 2.638; H -2.690 -2.067 1.904; H -2.564 -1.957 3.473; O -2.698 3.120 2.938; H -3.261 3.581 3.577; H -3.209 2.335 2.624; O 1.615 -3.625 0.745; H 0.716 -3.963 0.878; H 2.014 -3.582 1.649; O -2.050 -2.728 4.898; H -2.147 -3.692 4.860; H -1.086 -2.554 4.748; O -0.167 2.169 3.254; H -1.073 2.568 3.277; H 0.262 2.569 2.474; O 2.709 -3.140 3.201; H 1.911 -2.822 3.698; H 3.152 -3.782 3.775; O 0.507 -1.998 4.283; H 0.331 -1.371 3.556; H 0.861 -1.444 5.029; O 3.293 -0.482 2.390; H 3.256 -1.395 2.744; H 2.723 -0.527 1.593; O -1.715 3.858 0.456; H -0.807 4.186 0.545; H -2.059 3.796 1.377; O -3.772 0.881 1.776; H -3.555 0.014 2.196; H -4.686 0.815 1.460; O 1.614 -0.490 6.244; H 0.973 -0.050 6.823; H 1.924 0.215 5.615"}], "run_times": ["a search by a learned potential (OrbMol-v2, with a cheap continuum), with single points and forces by B3LYP-D4 in C-PCM water in PySCF, 4 runs (15 to 16 atoms): 205 to 331 s each on 8 vCPUs (AMD EPYC, Intel Xeon).", "relaxation of the likeliest forms by B3LYP-D4 in C-PCM water, in PySCF, 4 runs (13 to 15 atoms): 215 to 580 s each on 8 vCPUs (AMD EPYC).", "a search by a learned potential (OrbMol-v2, with a cheap continuum), with single points by B3LYP-D4 in C-PCM water in PySCF (3 atoms): 18 s on 8 vCPUs (AMD EPYC).", "relaxation of the likeliest forms by B3LYP-D4 in C-PCM water, in PySCF (3 atoms): 17 s on 4 vCPUs (AMD EPYC).", "vibrations by B3LYP-D4 in C-PCM water, in PySCF, 2 runs (3 to 10 atoms): 5 to 244 s each on 4 vCPUs (AMD EPYC).", "def2-TZVPD single points in PySCF, in four functionals in SMD water, and in ωB97M-V also in C-PCM and a vacuum, 16 runs (1 to 13 atoms): 9 to 401 s each on 4 vCPUs (AMD EPYC, Intel Xeon).", "vibrations by B3LYP-D4 in C-PCM water, in PySCF, 4 runs (12 to 13 atoms): 145 to 246 s each on 16 vCPUs (AMD EPYC).", "a search of outer waters by a learned potential (OrbMol-v2, with a cheap continuum), 6 runs (37 to 49 atoms): 419 to 1,153 s each on 32 vCPUs (AMD EPYC, Intel Xeon).", "relaxation with outer waters by B3LYP-D4 in C-PCM water, in PySCF, 9 runs (37 to 49 atoms): 310 to 2,070 s each on 16 vCPUs (AMD EPYC, Intel Xeon).", "a search of outer waters by a learned potential (OrbMol-v2, with a cheap continuum), with a closed-shell stand-in for the centre, 3 runs (48 to 49 atoms): 948 to 1,366 s each on 32 vCPUs (AMD EPYC, Intel Xeon).", "def2-TZVPD single points in PySCF, in three functionals in SMD water, 3 runs (48 to 49 atoms): 1,349 to 1,618 s each on 16 vCPUs (AMD EPYC).", "vibrations with outer waters by B3LYP-D4 in C-PCM water, in PySCF, 8 runs (37 to 49 atoms): 642 to 2,681 s each on 32 vCPUs (AMD EPYC, Intel Xeon).", "single point by B3LYP-D4 in C-PCM water, in PySCF (1 atoms): 11 s on 4 vCPUs (AMD EPYC).", "def2-TZVPD single points in PySCF, in three functionals in SMD water, 3 runs (37 atoms): 535 to 639 s each on 8 vCPUs (AMD EPYC, Intel Xeon)."]}